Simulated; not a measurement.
{"material": "amorphous Mo₇₅Si₂₅", "family": "amorphous metals", "design": {"base": "Mo", "second": "Si", "second_percent": 25, "third": null, "third_percent": 0, "fourth": null, "fourth_percent": 0}, "nominal_atomic_percent": {"Mo": 75.0, "Si": 25.0}, "method": "One cell of this glass, which learned potentials quenched from the melt and DFT then relaxed. One cell's values scatter about the glass's. So fast a quench leaves more disorder than a real glass has, and the composition may really crystallise or unmix. VASP then calculated the cells in r²SCAN at one k-point, without spin. A cell counts as relaxed if no force is over 0.15 eV/Å. For the moduli, our DFT code relaxed the atoms of this cell further, to a tolerance of 0.01 eV/Å, in r²SCAN at one k-point, at VASP's volume and with spin treated as in VASP. No atom moved by more than 0.03 Å. Our DFT code then relaxed the atoms again under each of six strains, at ±1%. A cell gives no moduli if an atom then moves by over 0.15 Å. One k-point is coarse for a metal, so a finer mesh could move the moduli either way. The moduli are Voigt's averages, an upper bound. Neighbours are counted within the mean of their solid-angle shells, and their means are over the atoms. The mean bond length averages each kind of bond's median. The formation energy is from the elements' crystals and molecules, whose runs had their own cutoff and k-meshes, with no correction.", "check_against_measurements": {"summary": "Against measurements on amorphous metals, this method's mean error, and its root-mean-square error in a change, were: density 3% high and 9% (31 cases); Young's modulus 9% low and 17% (58 cases, and 2 with no value). Over amorphous materials of all sorts, they were 1% high and 2% for 50 bond lengths, and 1% high and 13% for 53 coordination numbers. No formation energy or thermal conductivity was compared. Magnetisations were compared almost only for alloys rich in Fe, Co and Ni. The spins start parallel, so a dilute alloy can keep a moment here and really be no ferromagnet, as Co₄₅Y₅₅ did, with 0.12 T. Moduli for which DFT relaxed the atoms under strain, as here, weren't compared with measurements. In those that were, a learned potential proposed how the atoms shift, which relaxes them less fully, and so gives stiffer values. So this record's method is probably further below measured moduli, on average, than that comparison shows.", "properties": {"density": {"bar": "missed, with an error in a change of 9%, against a bar of 5.5% and 80% for predicting no change", "least_change_taken_as_resolved": "10%"}, "Young's modulus": {"bar": "unchecked", "least_change_taken_as_resolved": "22%"}}}, "atoms_in_the_cell": {"Mo": 75, "Si": 25}, "density_g_per_cm3": 8.614, "youngs_modulus_gpa": 172.702, "mean_coordination": 12.38, "mean_bond_length_angstrom": 2.808, "formation_energy_ev_per_atom": 0.003, "bulk_modulus_gpa": 231.23, "shear_modulus_gpa": 62.777, "failures": [], "structure_from_the_learned_potential": {"cubic_cell_side_angstrom": 11.509, "positions_angstrom": {"Mo": [[2.726, 2.54, 0.604], [1.712, 4.776, 7.681], [4.257, 0.32, 5.427], [8.517, 3.593, 1.09], [11.164, 1.042, 5.944], [0.2, 3.767, 5.53], [0.942, 3.567, 10.053], [10.18, 3.501, 7.916], [4.76, 2.524, 3.052], [8.607, 0.977, 7.571], [1.729, 8.432, 0.285], [0.336, 5.507, 3.476], [1.391, 7.482, 9.335], [2.866, 7.394, 6.858], [2.84, 0.706, 2.923], [6.969, 1.085, 4.986], [9.065, 8.908, 3.257], [6.234, 8.417, 11.041], [2.732, 6.821, 2.567], [3.586, 2.265, 7.746], [10.816, 1.107, 9.096], [4.018, 11.046, 8.08], [1.548, 9.587, 2.662], [4.167, 4.892, 1.245], [11.185, 7.67, 2.086], [3.937, 7.045, 11.176], [5.608, 11.31, 2.92], [7.795, 8.752, 8.676], [11.479, 6.421, 6.701], [4.644, 8.624, 8.731], [11.233, 11.466, 3.041], [9.403, 4.975, 5.465], [8.074, 6.967, 1.372], [7.48, 6.861, 4.14], [4.352, 4.906, 6.949], [5.98, 1.303, 7.686], [8.336, 11.179, 2.605], [9.352, 5.295, 2.866], [8.075, 4.498, 9.908], [1.465, 7.901, 4.714], [7.093, 1.795, 1.999], [2.107, 11.147, 0.514], [1.562, 5.492, 0.52], [5.794, 3.143, 0.184], [4.71, 4.862, 4.024], [3.493, 4.042, 10.103], [7.766, 1.907, 9.968], [6.526, 9.497, 4.495], [5.398, 7.211, 2.171], [9.656, 2.104, 3.311], [4.192, 9.649, 1.136], [6.2, 7.608, 6.775], [8.508, 6.92, 10.323], [11.482, 10.11, 9.876], [4.784, 1.251, 10.106], [9.944, 10.27, 7.575], [7.393, 3.608, 4.154], [11.425, 3.203, 1.521], [8.614, 6.229, 7.54], [6.781, 10.397, 6.953], [9.017, 11.117, 5.11], [11.078, 9.551, 5.102], [6.783, 11.312, 0.214], [8.923, 9.299, 0.214], [6.013, 6.092, 8.932], [7.443, 3.494, 7.246], [10.402, 5.315, 0.434], [9.591, 0.803, 0.484], [10.88, 5.599, 9.432], [4.457, 7.19, 4.801], [2.102, 1.0, 9.677], [2.719, 2.793, 5.367], [2.285, 3.87, 2.925], [3.847, 9.463, 3.675], [1.436, 11.3, 7.322]], "Si": [[9.152, 2.472, 5.695], [2.365, 5.427, 5.155], [0.758, 2.058, 3.734], [0.744, 8.887, 7.325], [10.92, 7.716, 11.062], [1.782, 10.969, 4.852], [5.276, 2.838, 5.675], [5.729, 3.453, 9.071], [11.171, 10.094, 0.926], [2.559, 9.887, 9.809], [8.547, 8.629, 5.992], [10.257, 7.162, 4.55], [6.614, 5.335, 5.886], [6.834, 9.27, 1.848], [10.051, 3.044, 10.618], [4.537, 0.86, 1.007], [0.407, 1.384, 11.45], [6.235, 5.809, 11.446], [1.03, 2.351, 7.65], [6.092, 10.611, 9.467], [10.317, 7.942, 8.591], [8.817, 11.024, 9.826], [6.594, 4.893, 2.216], [4.42, 9.403, 6.197], [3.482, 6.217, 8.921]]}}, "structure_relaxed_by_dft": {"cubic_cell_side_angstrom": 11.504, "positions_angstrom": {"Mo": [[2.74, 2.538, 0.559], [1.697, 4.797, 7.7], [4.157, 0.388, 5.418], [8.465, 3.625, 1.006], [11.135, 0.995, 5.916], [0.197, 3.76, 5.509], [1.02, 3.53, 9.977], [10.209, 3.541, 7.912], [4.794, 2.498, 3.097], [8.63, 0.995, 7.615], [1.754, 8.416, 0.322], [0.353, 5.562, 3.501], [1.382, 7.484, 9.305], [2.885, 7.452, 6.913], [2.771, 0.796, 2.871], [6.945, 1.076, 4.945], [9.044, 8.873, 3.244], [6.237, 8.398, 11.034], [2.688, 6.736, 2.618], [3.521, 2.259, 7.788], [10.875, 1.091, 9.108], [3.949, 11.017, 8.073], [1.514, 9.571, 2.661], [4.151, 4.87, 1.295], [11.143, 7.692, 2.084], [3.908, 7.057, 11.207], [5.623, 11.342, 2.945], [7.809, 8.763, 8.693], [11.421, 6.457, 6.689], [4.731, 8.566, 8.751], [11.172, 11.494, 2.984], [9.424, 4.926, 5.47], [8.059, 6.959, 1.412], [7.489, 6.842, 4.224], [4.345, 4.931, 6.964], [5.984, 1.237, 7.632], [8.363, 11.183, 2.596], [9.381, 5.236, 2.854], [8.124, 4.486, 9.815], [1.433, 7.906, 4.695], [7.108, 1.789, 1.923], [2.142, 11.11, 0.514], [1.538, 5.538, 0.453], [5.752, 3.164, 0.156], [4.686, 4.826, 4.045], [3.52, 4.095, 10.111], [7.743, 1.851, 9.971], [6.528, 9.46, 4.464], [5.35, 7.249, 2.237], [9.606, 2.138, 3.274], [4.262, 9.639, 1.211], [6.181, 7.593, 6.778], [8.529, 6.924, 10.351], [0.05, 10.021, 9.801], [4.723, 1.274, 10.089], [9.909, 10.245, 7.567], [7.384, 3.611, 4.15], [11.449, 3.165, 1.585], [8.587, 6.287, 7.489], [6.776, 10.395, 6.921], [8.997, 11.105, 5.103], [11.038, 9.503, 5.066], [6.794, 11.271, 0.181], [8.955, 9.308, 0.208], [6.057, 6.069, 9.014], [7.468, 3.491, 7.247], [10.405, 5.293, 0.462], [9.598, 0.824, 0.506], [10.874, 5.611, 9.436], [4.419, 7.253, 4.778], [2.015, 0.896, 9.658], [2.732, 2.822, 5.401], [2.216, 3.855, 2.906], [3.803, 9.518, 3.714], [1.446, 11.249, 7.254]], "Si": [[9.135, 2.424, 5.684], [2.354, 5.46, 5.21], [0.733, 2.028, 3.775], [0.742, 8.873, 7.267], [10.936, 7.703, 11.07], [1.724, 11.019, 4.782], [5.283, 2.853, 5.712], [5.719, 3.426, 9.022], [11.209, 10.119, 0.843], [2.635, 9.824, 9.84], [8.521, 8.614, 5.959], [10.206, 7.138, 4.545], [6.593, 5.301, 5.892], [6.855, 9.273, 1.822], [10.093, 3.037, 10.613], [4.561, 0.852, 0.997], [0.441, 1.361, 0.009], [6.226, 5.824, 0.003], [1.028, 2.326, 7.608], [6.095, 10.676, 9.408], [10.331, 7.931, 8.586], [8.87, 11.015, 9.838], [6.592, 4.922, 2.245], [4.461, 9.433, 6.201], [3.51, 6.232, 8.936]]}}, "run_times": ["tight r²SCAN relaxation in our DFT code, 6 runs (100 atoms): 41 to 144 s each on 16 vCPUs (AMD EPYC, Intel Xeon).", "r²SCAN relaxations in our DFT code at a strain of each sign, 17 runs (100 atoms): 54 to 267 s each on 16 vCPUs (AMD EPYC, Intel Xeon)."]}